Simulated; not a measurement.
{"formula": "SrLaPd2As2", "space_group": "P-3m1", "property": "orbital make-up of the electronic states", "method": {"name": "r²SCAN, with Löwdin's projections of the states", "program": "our DFT code", "known_error": "In our tests on 61 crystals, our DFT code and VASP agreed within 0.05 eV on a centre and 1 point on a share nine times in ten, but another choice of orbitals often changes a share by 10 to 60% of itself, and typically moves a centre by 0.1 eV, or by 0.3 for an early metal's d and 0.7 for a metal's p."}, "notes": ["Our DFT code projects the states on free atoms' orbitals, made orthogonal by Löwdin's method, and our own script averages over energy, so counts and shares are approximate.", "A shell's centre is the mean energy of the middle 80% of its filled states, over all its element's atoms, and its marks are the means around their 10% and 90% points. Its count includes its share of the bonds, so a formally empty shell has one too.", "Energies are from the Fermi level, and states are counted down to −12 eV, or −17 for La 5d, As 4s and As 4p. A shell may have gaps between its marks, so its centre is a mean and needn't be a level. Weight in a distant band can pull a mark far out, and the centre too.", "Densities of states are of both spins, and are converged to about 5%, except beside narrow peaks and in dips. Those at the Fermi level are averaged over about 0.1 eV, so beside a steep edge they take in its tail.", "The rest of the states lies in shells that aren't named, such as most elements' outer s, or in no orbital, as between the atoms. Most metals' empty p shells aren't projected on, so their neighbours' counts and shares take in part of that weight.", "The empty d shell of Sr is projected on for the shares, and not for the counts.", "The d shells of Sr and La are wide enough to take in part of the neighbours' states, so their weight in the filled states and at the Fermi level can be too high.", "The f shell of La is empty in the free atom, so its count is mixed in from other states, and its weight in the filled states and at the Fermi level depends much on the projection."], "values": {"filled_shells": {"La 5d": {"electrons_per_atom": 1.9, "centre_eV": null, "lower_mark_eV": null, "upper_mark_eV": -0.6}, "La 4f": {"electrons_per_atom": 0.2, "centre_eV": -1.68, "lower_mark_eV": -4.6, "upper_mark_eV": -0.4}, "Pd 4d": {"electrons_per_atom": 9.4, "centre_eV": -2.93, "lower_mark_eV": -4.4, "upper_mark_eV": -1.3}, "As 4s": {"electrons_per_atom": 1.6, "centre_eV": -10.85, "lower_mark_eV": -11.1, "upper_mark_eV": -7.5}, "As 4p": {"electrons_per_atom": 4.0, "centre_eV": -2.67, "lower_mark_eV": -4.7, "upper_mark_eV": -0.6}}, "states_at_the_fermi_level_per_eV_per_atom": 0.24, "mean_states_per_eV_per_atom_in_ranges_from_the_fermi_level": {"−1.5 to 0 eV": 0.72, "−0.3 to 0 eV": 0.26, "0 to 0.3 eV": 0.23, "0 to 1.5 eV": 0.27}, "shares_at_the_fermi_level_percent": {"As 4p": 39, "Pd 4d": 29, "La 5d": 14, "Sr 4d": 8, "La 4f": 3, "As 4s": 2, "the rest": 6}, "states_at_the_fermi_level_per_eV_per_atom_of_its_element": {"Sr 4d": 0.11, "La 5d": 0.21, "La 4f": 0.043, "Pd 4d": 0.21, "As 4s": 0.011, "As 4p": 0.28}}, "structure": {"cell": {"a": 4.346, "c": 8.469}, "sites": [["Sr", "1a", 0, 0, 0], ["La", "1b", 0, 0, 0.5], ["Pd", "2d", "1/3", "2/3", 0.256], ["As", "2d", "1/3", "2/3", 0.7389]], "relaxed_in": "r²SCAN", "starting_structure": "a calculated one from the Alexandria database"}, "ground_state": {"method": "r²SCAN", "program": "our DFT code", "energy_above_hull_meV_per_atom": 0, "magnetic_order": "none"}, "notes_on_the_results": {"notes": ["Part of La 5d lies far down, among the s bands, which pull its lower mark down to −8.0 eV, and can pull its centre too, which comes out at −2.59 eV, so neither is given as a value.", "Within 1.5 eV of the Fermi level the density of states, per eV and atom and averaged over about 0.1 eV, is highest (1.42) at −0.60 eV. It stays above half of that from −1.03 to −0.43 eV. Within 1.5 eV of the Fermi level it is lowest (0.12) at +0.65 eV."]}, "run_times": {"this_property": ["Our DFT code, r²SCAN single point with density of states, 2 runs (6 atoms, 500 k-points, 2,592-point k-mesh for the density of states): 14 s each on 16 vCPUs (AMD EPYC).", "Of these, the runs added for the analysis of the shells (methods run: r²SCAN) used 3.7 vCPU-minutes.", "Of these, the runs added for the analysis of the Fermi level (methods run: r²SCAN) used 3.7 vCPU-minutes.", "A calculation may also rest on runs that weren't added for it."]}}